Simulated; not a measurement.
{"material": "amorphous SiO₂/largely crystalline HfO₂ with an oxide layer of 75% Mg and 25% Ba", "family": "dipole layers between amorphous silica and largely crystalline hafnia", "design": {"dopant": "Mg", "codopant": "Ba", "share": 25}, "added_cations_1e14_per_cm2": {"Ba": 1.81, "Mg": 5.44}, "method": "Learned potentials made this structure. NEP89 quenched the two films, and PET-MAD relaxed them, and then, with every mass set to 25 u, melted the middle of the stack at 5000 K, held it at 3200 K for 4.5 ps, cooled it to 1400 K in 9 ps and then to 100 K, and relaxed it. r²SCAN at 500 eV (PAW, Γ point, dipole correction) then relaxed it for up to 12 steps, towards 0.12 eV/Å. Atoms tagged 0 stayed where the potentials put them, and those tagged 2 moved as one body. The undoped stacks' and crystalline oxides' values were calculated beforehand in the DFT code, with the same PAW files. A threshold shift is the vacuum step of a blank, which is the same stack with a layer of HfO₂, less this stack's.", "check_against_measurements": "This method missed its check: for six elements, differences between mean shifts were 0.32 V off, where 0.25 was allowed and predicting no change gives 0.44. That supports a large change's direction, and not its size. The other quantities are unchecked. No measured shift was compared for Ba.", "limits": "There is no silicon channel, gate metal or fixed charge, and the layer was put at the interface by hand. The potentials have no explicit long-range electrostatics. PET-MAD's energies favour large dipoles more than r²SCAN's do, so it probably exaggerates differences between layers. The slab's free faces can set its gap. The melt's height is fixed by an assumed volume for each oxide, which the added thickness mostly repeats.", "note": "This is one small glass. Its step scatters from glass to glass by 0.6 to 1.2 V, depending on the layer, so only the mean of many is a prediction. A state's shares are as the DFT code divides it among the atoms, and another division would give other shares.", "zero_of_the_shifts": "The blank only adds HfO₂ to HfO₂, which should shift nothing, yet its vacuum step lies 0.26 ± 0.05 V from that of the stack with no layer, for an unknown cause. So the zero of these shifts is unsure by about that much, and those from the blank were mostly more negative than the measured ones.", "threshold_shift_of_all_cells_V": {"mean": -0.705, "standard_error": 0.079, "cells": 128, "mean_from_the_stack_with_no_layer": -0.441}, "r2SCAN": {"vacuum_step_hafnia_less_silica_eV": -1.327, "slab_gap_eV": 4.375, "highest_filled_state_shares": {"O": 0.95, "Si": 0.04, "Hf": 0.0, "Mg": 0.01, "Ba": 0.0}, "lowest_empty_state_shares": {"O": 0.5, "Si": 0.03, "Hf": 0.39, "Mg": 0.05, "Ba": 0.03}, "threshold_shift_V": -0.101, "largest_force_left_eV_per_angstrom": 0.114, "dopants": {"Ba": {"effective_coordination_number": 6.28, "oxygen_bond_angstrom": 2.774, "share_of_its_oxygens_on_Si": 0.69, "share_of_its_oxygens_on_Hf": 0.54}, "Mg": {"effective_coordination_number": 4.08, "oxygen_bond_angstrom": 2.012, "share_of_its_oxygens_on_Si": 0.46, "share_of_its_oxygens_on_Hf": 0.67}}, "Si_O_Si_bridges": 41, "oxygens_on_one_Si": 15, "O_O_bonds": 0}, "structure_from_the_learned_potentials": {"cell_angstrom": [10.5, 10.5, 29.0], "elements": "O Si Si Si O O O Si O O O Si Si O Si O Si Si Si O Si O O Si O O O Si Si O O O O O Si O O Si O O Si O O O O Si O O Si O O O O Si O Si O O O Si Si O O Si O O O O O O O O O O O O O O O Hf O O O Hf O O O Hf O O Hf O Hf O O O O Hf O O O Hf O O Hf O O Hf Hf Hf O O O Hf O Hf O O O O O Hf Hf Hf Hf O O O Hf Hf O O Hf O O O Hf Hf Hf O Hf O O O O Mg O Mg O O O Mg Ba Mg Mg Mg O Ba O O", "tags": "0011110000011011100100011010011000111010011111001101010011111000110111101221211111121212122121112112222112212112212122121212211112221222112122211111111111111111", "positions_angstrom": [[3.377, 3.662, 6.149], [4.443, 4.417, 7.132], [7.02, 6.405, 9.369], [1.959, 2.904, 13.682], [7.344, 7.116, 12.924], [1.846, 6.339, 11.828], [4.053, 10.207, 8.597], [3.452, 9.07, 7.594], [10.32, 10.194, 5.962], [0.429, 7.787, 7.245], [9.6, 4.135, 7.46], [7.17, 7.367, 14.591], [4.837, 0.178, 9.964], [0.727, 4.237, 5.505], [3.687, 3.252, 16.504], [4.854, 1.753, 9.58], [0.865, 7.644, 11.609], [1.226, 7.245, 8.594], [0.24, 4.218, 8.579], [2.956, 6.867, 14.057], [5.361, 7.169, 7.077], [0.87, 9.965, 8.417], [9.397, 2.346, 5.471], [8.324, 7.773, 11.785], [0.831, 1.159, 10.358], [4.699, 8.564, 6.69], [7.266, 9.022, 14.719], [9.644, 3.925, 5.873], [10.428, 0.563, 9.092], [1.243, 8.97, 12.393], [9.025, 0.151, 9.765], [4.219, 6.012, 7.01], [7.773, 5.666, 8.104], [6.551, 6.678, 6.085], [1.015, 2.735, 10.841], [4.816, 3.546, 11.31], [10.399, 3.628, 10.035], [0.819, 9.331, 6.917], [6.686, 9.857, 17.231], [2.749, 7.837, 8.432], [1.814, 3.294, 6.351], [8.046, 7.281, 10.263], [2.691, 4.317, 13.297], [2.46, 1.407, 13.203], [6.28, 1.066, 15.05], [3.046, 5.83, 12.847], [6.019, 4.172, 6.74], [0.948, 5.666, 8.69], [7.811, 0.128, 10.892], [6.418, 10.251, 10.108], [9.992, 1.498, 7.839], [9.839, 7.202, 12.187], [1.41, 1.772, 5.941], [4.076, 3.071, 9.978], [2.364, 9.515, 6.466], [7.235, 5.285, 6.595], [4.578, 5.867, 12.295], [2.525, 3.036, 10.444], [0.679, 7.827, 10.009], [7.111, 10.294, 15.704], [5.712, 4.779, 11.814], [4.112, 3.984, 8.657], [5.928, 7.349, 8.605], [10.37, 1.303, 6.257], [6.417, 5.368, 10.45], [0.724, 2.994, 12.386], [1.483, 3.366, 7.949], [8.259, 9.358, 11.85], [3.975, 10.338, 11.244], [3.793, 9.539, 15.364], [6.742, 4.161, 12.894], [8.346, 4.826, 5.478], [0.067, 9.819, 18.335], [3.446, 5.394, 21.711], [10.444, 0.143, 21.708], [8.705, 1.561, 19.863], [6.944, 7.921, 21.521], [10.43, 4.494, 17.795], [10.204, 7.009, 17.885], [3.68, 8.073, 19.369], [5.316, 9.28, 19.559], [1.695, 1.586, 19.667], [8.485, 6.664, 15.207], [10.445, 3.92, 23.097], [3.092, 9.727, 18.343], [8.693, 2.626, 23.468], [8.717, 4.118, 19.701], [1.695, 1.257, 21.991], [7.241, 4.295, 17.675], [5.194, 7.879, 23.476], [3.446, 3.918, 23.094], [8.378, 9.322, 19.463], [5.196, 1.256, 21.991], [1.074, 0.52, 15.945], [3.011, 4.447, 17.4], [7.011, 6.794, 17.862], [3.443, 2.667, 21.507], [8.615, 0.315, 18.239], [3.201, 2.618, 15.129], [1.699, 5.066, 23.528], [3.445, 0.14, 21.705], [8.695, 6.512, 22.008], [1.694, 2.626, 23.461], [5.222, 6.677, 19.874], [5.463, 5.467, 17.778], [8.695, 10.323, 23.525], [10.446, 5.396, 21.715], [6.867, 8.049, 19.448], [10.444, 9.176, 23.103], [1.602, 0.422, 17.895], [5.141, 4.122, 19.25], [5.195, 2.625, 23.463], [10.437, 2.671, 21.51], [8.737, 5.64, 18.249], [5.195, 5.065, 23.526], [10.083, 1.918, 15.745], [10.436, 7.923, 21.522], [8.692, 7.88, 23.483], [3.581, 1.975, 17.613], [6.944, 2.669, 21.508], [8.411, 2.787, 14.964], [8.694, 1.259, 21.993], [6.95, 2.97, 19.421], [5.197, 6.508, 22.004], [6.946, 3.918, 23.096], [8.725, 0.247, 16.035], [5.144, 1.654, 19.868], [5.176, 3.882, 16.332], [3.815, 7.664, 15.624], [3.445, 9.174, 23.1], [6.947, 5.394, 21.713], [1.696, 10.321, 23.522], [10.472, 3.118, 19.416], [5.194, 10.321, 23.522], [1.692, 7.88, 23.475], [8.697, 5.067, 23.529], [3.394, 3.031, 19.462], [1.453, 5.897, 17.956], [6.945, 9.174, 23.102], [7.039, 1.717, 17.889], [1.695, 6.509, 22.005], [6.946, 0.141, 21.708], [3.443, 7.919, 21.519], [8.594, 6.752, 19.928], [7.732, 1.398, 11.836], [7.109, 2.234, 13.394], [1.87, 7.012, 19.626], [6.878, 2.85, 16.237], [10.191, 1.882, 17.751], [5.724, 6.933, 15.212], [4.207, 7.085, 17.623], [2.191, 0.033, 11.808], [0.062, 8.416, 15.328], [10.141, 8.218, 19.504], [3.708, 0.75, 14.575], [5.125, 0.319, 18.337], [0.754, 3.172, 14.802], [9.272, 4.761, 13.35], [1.955, 7.088, 16.466], [1.72, 4.183, 19.637]]}, "structure_after_r2SCAN": {"cell_angstrom": [10.5, 10.5, 29.0], "elements": "O Si Si Si O O O Si O O O Si Si O Si O Si Si Si O Si O O Si O O O Si Si O O O O O Si O O Si O O Si O O O O Si O O Si O O O O Si O Si O O O Si Si O O Si O O O O O O O O O O O O O O O Hf O O O Hf O O O Hf O O Hf O Hf O O O O Hf O O O Hf O O Hf O O Hf Hf Hf O O O Hf O Hf O O O O O Hf Hf Hf Hf O O O Hf Hf O O Hf O O O Hf Hf Hf O Hf O O O O Mg O Mg O O O Mg Ba Mg Mg Mg O Ba O O", "tags": "0011110000011011100100011010011000111010011111001101010011111000110111101221211111121212122121112112222112212112212122121212211112221222112122211111111111111111", "positions_angstrom": [[3.377, 3.662, 6.149], [4.443, 4.417, 7.132], [7.015, 6.394, 9.352], [2.038, 3.044, 13.567], [7.386, 7.197, 13.032], [1.79, 6.439, 11.741], [4.053, 10.207, 8.597], [3.452, 9.07, 7.594], [10.32, 10.194, 5.962], [0.429, 7.787, 7.245], [9.6, 4.135, 7.46], [7.176, 7.478, 14.674], [4.866, 0.178, 9.934], [0.727, 4.237, 5.505], [3.691, 3.606, 16.203], [4.867, 1.743, 9.526], [0.827, 7.747, 11.553], [1.226, 7.245, 8.594], [0.24, 4.218, 8.579], [3.228, 7.035, 13.766], [5.361, 7.169, 7.077], [0.87, 9.965, 8.417], [9.397, 2.346, 5.471], [8.276, 7.847, 11.818], [0.812, 1.167, 10.359], [4.699, 8.564, 6.69], [7.26, 9.126, 14.773], [9.644, 3.925, 5.873], [10.428, 0.563, 9.092], [1.236, 9.072, 12.32], [9.043, 0.073, 9.737], [4.219, 6.012, 7.01], [7.773, 5.666, 8.104], [6.551, 6.678, 6.085], [1.02, 2.742, 10.813], [4.847, 3.459, 11.308], [10.387, 3.627, 10.024], [0.819, 9.331, 6.917], [6.677, 10.26, 17.129], [2.749, 7.837, 8.432], [1.814, 3.294, 6.351], [7.964, 7.269, 10.342], [2.736, 4.454, 13.1], [2.537, 1.554, 13.04], [6.234, 1.204, 14.77], [3.095, 5.944, 12.624], [6.019, 4.172, 6.74], [0.948, 5.666, 8.69], [7.809, 0.155, 10.817], [6.442, 10.244, 10.026], [9.992, 1.498, 7.839], [9.818, 7.349, 12.188], [1.41, 1.772, 5.941], [4.086, 3.046, 9.954], [2.364, 9.515, 6.466], [7.235, 5.285, 6.595], [4.561, 5.922, 11.92], [2.534, 3.011, 10.41], [0.602, 7.868, 9.959], [7.096, 10.535, 15.574], [5.701, 4.774, 11.681], [4.112, 3.984, 8.657], [5.928, 7.349, 8.605], [10.37, 1.303, 6.257], [6.457, 5.238, 10.313], [0.721, 3.063, 12.343], [1.483, 3.366, 7.949], [8.169, 9.429, 11.869], [4.061, 10.355, 11.259], [3.896, 9.815, 15.043], [6.726, 4.295, 12.827], [8.346, 4.826, 5.478], [0.048, 10.427, 18.214], [3.427, 6.085, 21.404], [10.426, 0.834, 21.401], [8.707, 2.224, 19.561], [6.925, 8.613, 21.214], [10.446, 5.096, 17.468], [10.254, 7.619, 17.549], [3.655, 8.597, 19.111], [5.232, 9.89, 19.287], [1.685, 2.222, 19.369], [8.439, 6.76, 15.389], [10.426, 4.611, 22.79], [3.018, 10.187, 18.02], [8.675, 3.318, 23.161], [8.69, 4.752, 19.306], [1.676, 1.948, 21.684], [7.26, 4.816, 17.267], [5.175, 8.57, 23.17], [3.427, 4.61, 22.787], [8.348, 9.946, 19.306], [5.178, 1.947, 21.684], [1.022, 0.803, 15.733], [2.943, 4.836, 16.958], [6.917, 7.345, 17.589], [3.425, 3.359, 21.201], [8.616, 0.864, 18.058], [3.262, 2.807, 14.886], [1.68, 5.758, 23.221], [3.426, 0.832, 21.398], [8.676, 7.203, 21.701], [1.675, 3.317, 23.155], [5.219, 7.36, 19.642], [5.496, 5.957, 17.21], [8.676, 11.014, 23.218], [10.427, 6.087, 21.408], [6.816, 8.68, 19.124], [10.425, 9.867, 22.797], [1.603, 0.944, 17.671], [5.123, 4.738, 18.822], [5.176, 3.316, 23.156], [10.419, 3.363, 21.203], [8.723, 6.284, 17.8], [5.177, 5.757, 23.22], [10.09, 2.188, 15.485], [10.417, 8.614, 21.215], [8.673, 8.571, 23.176], [3.607, 2.415, 17.387], [6.925, 3.361, 21.202], [8.41, 3.001, 14.677], [8.676, 1.951, 21.687], [6.934, 3.603, 19.084], [5.178, 7.199, 21.698], [6.928, 4.61, 22.789], [8.685, 0.543, 15.835], [5.134, 2.311, 19.588], [5.179, 4.198, 15.969], [3.722, 7.978, 15.377], [3.426, 9.866, 22.793], [6.928, 6.086, 21.406], [1.677, 11.013, 23.215], [10.446, 3.752, 19.083], [5.175, 11.013, 23.216], [1.673, 8.571, 23.168], [8.678, 5.759, 23.222], [3.401, 3.644, 19.146], [1.483, 6.439, 17.66], [6.926, 9.865, 22.796], [6.987, 2.221, 17.622], [1.676, 7.2, 21.698], [6.927, 0.833, 21.401], [3.424, 8.611, 21.213], [8.584, 7.378, 19.559], [7.752, 1.479, 11.679], [7.125, 2.372, 13.2], [1.806, 7.607, 19.353], [6.924, 3.301, 15.952], [10.172, 2.441, 17.436], [5.703, 7.003, 15.246], [3.996, 7.401, 17.403], [2.26, 0.094, 11.77], [-0.032, 8.86, 15.093], [10.136, 8.76, 19.228], [4.043, 1.015, 14.244], [5.119, 0.937, 18.112], [0.838, 3.447, 14.678], [9.358, 4.908, 13.205], [1.856, 7.51, 16.006], [1.733, 4.821, 19.279]]}, "run_times": ["melt and quench of 2 cells with the learned potential PET-MAD, 64 runs (160 atoms): 1,922 to 4,741 s each on 4 vCPUs (AMD EPYC, Intel Xeon).", "r²SCAN relaxation, 128 runs (160 atoms): 96 to 1,049 s each on 16 vCPUs (AMD EPYC, Intel Xeon).", "HSE06 single point, 4 runs (160 atoms): 416 to 700 s each on 16 vCPUs (AMD EPYC, Intel Xeon)."]}